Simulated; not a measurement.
{"formula": "C12H16AgBF4N4O2", "space_group": "P-4", "property": "surface energy and band edges", "of": {"face": "(0 0 1)", "termination": "2 H, with 2 H at 0.22 Å, 2 C at 0.74 Å, 2 H (out of H2N2) at 0.99 Å, C2O at 1.59 Å, 2 H at 2.05 Å, 2 C at 2.69 Å, 2 N (out of H2N2) at 3.55 Å, 2 F at 4.20 Å and AgB at 5.01 Å beneath it as cut"}, "method": {"name": "r²SCAN+rVV10 on a slab, with HSE06 for the band edges that are marked so", "program": "dft", "known_error": "In our tests on ten faces, ionisation energies were on average 0.4 eV off in HSE06 and 0.8 in r²SCAN, and up to 1.1 and 1.7 too low (MgO), and seven faces' affinities 0.3 and 0.4 eV off on average, and up to 0.9 and 1.2; the surface energy is untested."}, "notes": ["Layers, chains or molecules can stay where the learned potential left them, with forces under the limit, so the outer atoms' moves are unsure.", "The cut isn't flat, but goes round some atoms.", "The cut breaks no bond between nearest neighbours.", "The slab is bare and stoichiometric. A learned potential (PET-OMat) chose its cut and starting positions, from which r²SCAN+rVV10 relaxed it, with its middle held. A reconstruction may have been missed.", "The remaining notes are on the crystal's structure and ground state.", "r²SCAN+rVV10 puts Cu's and Ag's filled d levels too high, so such a compound's gap is typically 0.6 to 1.1 eV too narrow, and can close."], "structure": {"cell": {"a": 8.59, "c": 5.483}, "sites": [["Ag", "1a", 0, 0, 0], ["B", "1c", 0.5, 0.5, 0], ["C", "4h", 0.0979, 0.4077, 0.2218], ["C", "4h", 0.156, 0.2407, 0.5767], ["C", "4h", 0.2219, 0.3311, 0.3795], ["O", "2g", 0, 0.5, 0.3713], ["N", "4h", 0.1022, 0.1702, 0.7341], ["H", "4h", 0.0283, 0.3199, 0.1266], ["H", "4h", 0.1576, 0.4794, 0.0858], ["H", "4h", 0.2985, 0.4187, 0.4598], ["H", "4h", 0.2938, 0.2546, 0.2664], ["F", "4h", 0.3936, 0.4198, 0.8524]], "relaxed_in": "r²SCAN+rVV10", "starting_structure": "a measured one from the Crystallography Open Database", "slab": {"atoms": 120, "thickness_A": 16.4, "surface_cell": {"a": 8.59, "b": 8.59, "gamma": 90.0}}}, "values": {"surface_energy_J_per_m2": 0.31, "cleavage_energy_meV_per_A2": 38.2, "ionisation_energy_eV": 4.01, "electron_affinity_eV": -1.24, "ionisation_energy_hse06_eV": 4.81, "electron_affinity_hse06_eV": -1.78, "tensile_surface_stress_averaged_over_directions_N_per_m": -0.1, "outer_atoms_move_out_from_slab_middle_A": {"H": -0.21}}, "ground_state": {"method": "r²SCAN+rVV10", "program": "dft", "energy_above_hull_meV_per_atom": 293, "magnetic_order": "none"}, "notes_on_the_results": {"notes": ["The slab's lowest empty level lies 1.4 eV below the crystal's conduction band. It isn't counted as a state of the face, since it is bound by under 0.7 eV, if at all, and so probably spreads into the vacuum.", "The remaining notes are on the crystal's structure and ground state.", "Its volume ends 12% smaller than in the measured structure from which it began. The calculation leaves out thermal and zero-point expansion."]}, "run_times": {"this_property": ["The learned potential PET-OMat, first guess at the structure, which DFT may not use (40 atoms): 15 s on 4 vCPUs (AMD EPYC).", "The learned potential PET-OMat, screening and relaxations of candidate slabs, 6 runs: from 2.7 min (at most 128 atoms, 1 face) to 12 min (at most 128 atoms, 7 faces) on 16 vCPUs, summing to 40 min.", "r²SCAN+rVV10 relaxation in a fixed cell, 6 runs (cell with vacuum): from 32 s (80 atoms, 4 k-points, 10 steps) to 91 s (80 atoms, 6 k-points, 19 steps) on 16 vCPUs (AMD EPYC), summing to 6.6 min.", "r²SCAN+rVV10 single point, 23 runs: from 6 s (40 atoms, 36 k-points) to 7.0 min (200 atoms, 42 k-points, cell with vacuum) on 16 vCPUs (AMD EPYC), summing to 28 min.", "r²SCAN+rVV10 single point, 2 runs (40 atoms): 32 s (32 k-points) and 41 s (24 k-points) on 4 vCPUs (Intel Xeon).", "r²SCAN+rVV10 single point with band energies, 3 runs (cell with vacuum): from 36 s (120 atoms, 9 k-points, bands at 11 k-points) to 1.7 min (200 atoms, 4 k-points, bands at 14 k-points) on 16 vCPUs (AMD EPYC), summing to 3.4 min.", "r²SCAN+rVV10 single point with band energies (40 atoms, 16 k-points, bands at 1 k-point): 22 s on 4 vCPUs (Intel Xeon).", "HSE06 single point with band energies (40 atoms, 16 k-points, bands at 1 k-point): 32 s on 16 vCPUs (AMD EPYC).", "HSE06 single point, 3 runs (cell with vacuum): from 34 s (80 atoms, 3 k-points) to 2.4 min (120 atoms, 4 k-points) on 16 vCPUs (AMD EPYC), summing to 3.6 min.", "Together these used 22 vCPU-hours.", "These runs were for 6 cuts of its faces together."]}}